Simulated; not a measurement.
{"title": "A matched pair for the selective deposition of Mo: MoCl₅, with BuPO₃H₂ as the inhibitor, on Pt(111) and on SiO₂", "precursor": "MoCl₅ [molybdenum pentachloride]", "inhibitor": "BuPO₃H₂ [butylphosphonic acid]", "co-reactant": "H₂ [hydrogen]", "series": ["Selective deposition: MoCl₅ [molybdenum pentachloride], after BuPO₃H₂ [butylphosphonic acid], on two surfaces. The first is each member in turn, and the second is amorphous SiO₂ with 4.1 OH per nm²", "Selective deposition: MoCl₅ [molybdenum pentachloride], after each inhibitor, on two surfaces. The first is bare Pt(111), and the second is amorphous SiO₂ with 4.1 OH per nm²"], "method": "Plane-wave PAW DFT, on periodic slabs. Learned potentials quenched any glass and proposed the poses and paths, and r²SCAN+rVV10 refined the lowest, so it gives the structures, bond lengths and charges. The other functionals' energies are single points on those structures, with hybrids only where the slab has a gap. A lower pose or path may exist, and only a few sorts of first reaction were searched. On a layer those were up to three sorts at what is left of the surface, and one attack on the inhibitor.", "known_errors": "Such calculations failed our test of whether they predict a measured selectivity. A kinetic rule, which we fixed beforehand, turned their energies into a call of growth on one surface, on the other, or with no selectivity. It was right for 22 of 50 published cases (44%), where always saying “no selectivity” is right for 25. Of the 25 selective cases it got 6 and had 3 backwards, and it called 9 of the other 25 selective. Where all the functionals agreed it was right for 19 of 38. On 24 further cases it got 11, as does that same guess. This tests the slabs, the energies and that rule together, and says nothing of any one energy's accuracy. The simpler comparisons of rates that are given here weren't tested themselves, and neither they nor the methods' agreement should be read as a forecast of whether or where a film grows. Each surface is one small, ideal patch, which is taken to stay as it is. A rate is that of the most reactive site that was found, however scarce, so a face with few such sites can seem as reactive as one with many. Steps, grain boundaries, dirt, later reactions, the precursor's decomposition in the gas and the growth of nuclei are left out, so a ratio of first steps' rates isn't a film's selectivity. This method's transition states missed our check against measurements: r²SCAN+rVV10 put 18 of 19, mostly of small molecules on silicon and metals, lower against the gas than experiments do, and was off by 0.38 eV on average (76% of their mean size, or 3.7 decades in a rate at 250 °C), and rev-vdW-DF2 by 0.30 eV (59%). A second check judged r²SCAN+rVV10's mean errors by pass marks that we fixed beforehand. Its measurements are mostly of small molecules, and its desorptions mostly of weakly bound ones, near 200 K. The 55 free-energy barriers to desorption from metals were 22% off, mostly too high, which passes, but is no better than guessing one value for all (rev-vdW-DF2 was 30% off, mostly too low, and misses). Without Au and Ag r²SCAN+rVV10's error is 32%, which would miss. The 31 on bare oxides and graphite were 18% off, which passes (rev-vdW-DF2 was 29% off, and misses). The 20 prefactors of desorption were 1.5 decades off, mostly too high, which only just passes, but is no better than guessing one value for all. The 16 free-energy barriers to a first reaction on metals were 26% off, mostly too low, which misses (rev-vdW-DF2 was 26% off, mostly too low, and misses). The 14 free-energy barriers to a layer's decomposition on metals were 51% off, mostly too high, which misses, and is no better than guessing one value for all (rev-vdW-DF2 was 50% off, and misses). The worst was four times too high, in a perfect layer that left its fragments no free site, and 3 more layers gave no value. The 10 chances that a precursor reacts at a collision were 4.2 decades off, too high in 8, which misses, and is no better than guessing one value for all (rev-vdW-DF2 was 4.0 decades off, too high in 8, and misses). About half of those references are our estimates from the dose that saturates a face, whereas the calculation is for its best site. The 12 chances that H₂ or CH₄ reacts at a collision with a metal were 1.6 decades off, too high in 12, which passes (rev-vdW-DF2 was 1.0 decades off, too high in 10, and passes). The 43 full layers' densities were 27% off, which misses. On metals the outcome was right for 42 of 43 molecules that react on heating, and 18 of 27 that leave whole, which misses. Another 5 of its slowest cases hadn't ended. No rate was checked for a precursor of Mo, Ru or Hf, on a native oxide, or for any precursor on a layer. The SiO₂ slab isn't in its lowest form. The values here count from the slab as it was prepared, unless they say otherwise.", "definitions": "Energies are electronic ones, in eV, with no zero-point term. A binding energy, a top and a reaction energy count from the surface and the molecule apart, and are negative where they lie lower. A reaction's top is its highest saddle, or what stands in for one, and its products may lie higher still. Its barrier is that top above the whole molecule's bound state, as it's given. No barrier was searched between that state and the gas or a path's start, so the desorption barrier is taken as the binding's size. A reaction's values are those of the site where its path was followed, and its product may lie lower at another. A table of the fastest reaction's rates takes each method's own fastest at each temperature. But on a layer each reaction's way in from the gas was followed too, and gives the top where it's the harder step. A layer's loss counts from the intact layer, with any co-reactant apart. It's that of one of the better-held molecules, so a weaker one may go sooner, and the last ones later. A method that has no value for it is given r²SCAN+rVV10's in the fates. Those and the uptakes are a freshly dosed layer's, before any co-reactant. A star marks what is bound to the surface, and ·H a molecule or ligand that has taken up a hydrogen.", "rates": {"about": "Rates are by transition-state theory, from each named method's energies on r²SCAN+rVV10's structures, with a value for each temperature. The spread is the range of the methods' logarithms. rev-vdW-DF2 and optB88-vdW are close kin, so their agreement shows little. Gases are ideal, with their translation, rigid rotation, symmetry number and spin. Calculated vibrations are r²SCAN+rVV10's harmonic ones, of the whole molecule and of the surface's light atoms that it engages. A small imaginary one counts as real, and any under 50 cm⁻¹ is raised to that. Vibrations from the clean face are r²SCAN+rVV10's harmonic ones for the same sort of state without the inhibitor, so they leave out any entropy that crowding takes. Estimated vibrations come from a rule of ours, which turns a gas's rigid motions into soft vibrations and is fitted to calculated ones, so their prefactors are only typical ones. On 919 calculated states, most of them outside that fit, it misses the free energy's thermal part by 12% on average (about 13-fold in a rate at 280 °C), and by far more with bulky ligands, so it's shifted to match a like calculated state where there is one. Every site is taken to cover 0.2 nm², to match the calculated one, to ignore its neighbours and to trap each molecule that strikes it while it's empty. Desorption follows from that by detailed balance. “At once” marks a constant over kT/h, about 10¹³ s⁻¹, where this theory fails and no spread is given. A reaction's rate is how fast an unreacted site is converted for good, if that were its only reaction. A product can fall back until its by-product leaves, or until a further step uses it up, which is assumed to take a second. Only the time that a site spends unreacted is counted, so a rate can exceed that step's. A layer's group that leaves as a molecule counts as lost only once it's in the gas. An H atom that splits off an arriving molecule on a metal is assumed not to return. The rate includes the wait for a molecule, so it can't exceed the collisions, and methods that all reach that limit may still differ on the barrier. Tunnelling, other conformers and a weakly bound molecule's free gliding are left out, so the spread isn't the whole error. These are single steps on an ideal face, and not rates of growth.", "celsius": [250, 400, 550], "pressures_Pa": {"precursor": 10, "inhibitor": 100, "co-reactant": 100}}, "surfaces": {"Pt(111)": {"is": "bare Pt(111)", "work_function_eV": {"r²SCAN+rVV10": 5.82}}, "SiO₂": {"is": "amorphous SiO₂ with 4.1 OH per nm²", "note": "This is one patch of 1.5 nm² of one glass, whose sites differ from each other and from other patches'. It has strained small rings, and hollows about 5 Å deep.", "slab's_band_edges_from_the_vacuum_eV": {"r²SCAN+rVV10": {"highest_filled": -8.15, "lowest_empty": -1.93}, "HSE06-D3(BJ)": {"highest_filled": -9.09, "lowest_empty": -1.75}}}}, "precursor_on_the_clean_surfaces": {"Pt(111)": {"cell": "1.07 nm², 64 atoms before the gas, 3×3 k-points and 570 eV", "doubts": ["Some of these results are doubtful; see the notes after them."], "whole_molecule": {"held_by": "2 bonds between its Mo and the face's Pt and 4 bonds between its Cl and the face's Pt", "shortest_distances_Å": {"its Mo to the face's Pt": 2.5, "its Cl to the face's Pt": 2.38}, "its_most_stretched_bond": "Mo–Cl, by 17%", "bader_charge_of_the_bound_molecule_e": -0.37, "binding_energy_eV": {"r²SCAN+rVV10": -3.28, "rev-vdW-DF2": -2.52, "optB88-vdW": -2.5, "spread": "0.78 eV (24%)"}, "vibrations": "calculated", "desorption": {"log10_prefactor_per_second_at_400_C": 17.8, "log10_rate_constant_per_second": {"r²SCAN+rVV10": [-12.5, -5.7, -1.4], "rev-vdW-DF2": [-5.1, 0.0, 3.2], "optB88-vdW": [-4.9, 0.2, 3.4], "spread": [7.6, 5.9, 4.8]}}}, "fastest_reaction_by_r²SCAN+rVV10_at_400_C": {"equation": "MoCl₅ → MoCl₄* + Cl*", "doubts": ["Some of these results are doubtful; see the notes after them."], "sort": "scission of its Mo–Cl bond", "lengths_at_its_top_Å": {"Mo–Cl, parting": 3.59}, "bader_charge_of_the_gas's_atoms_at_its_end_e": -0.41, "reaction_energy_eV": {"r²SCAN+rVV10": -3.42, "rev-vdW-DF2": -2.58, "optB88-vdW": -2.5, "spread": "0.92 eV (27%)"}, "vibrations": "calculated", "log10_prefactor_per_second_at_400_C": 12.9, "notes_on_the_results": {"doubts": ["By r²SCAN+rVV10 at 400 °C its product mostly falls back, so its rate rests on the assumed further step, and would be higher if that is quicker, as when its parts move apart on the metal or one of them desorbs."]}}, "notes_on_the_results": {"doubts": ["In r²SCAN+rVV10 the sizes of the face's moments grow by 4 μB in all under the bound molecule, and the binding includes that change.", "The program warned of the electronic state or energy of the bound molecule (unconfirmed state)."]}}, "SiO₂": {"whole_molecule": {"held_by": "1 bond between its Mo and the face's O and 1 hydrogen bond between its Cl and the face's H", "shortest_distances_Å": {"its Mo to the face's O": 2.28, "its Cl to the face's H": 2.11}, "bader_charge_of_the_bound_molecule_e": -0.04, "binding_energy_eV": {"r²SCAN+rVV10": -1.08, "rev-vdW-DF2": -0.9, "optB88-vdW": -1.18, "HSE06-D3(BJ)": -1.15, "spread": "0.28 eV (26%)"}, "vibrations": "calculated", "desorption": {"log10_prefactor_per_second_at_400_C": 17.6, "log10_rate_constant_per_second": {"r²SCAN+rVV10": [8.3, 10.4, 11.7], "rev-vdW-DF2": [10.0, 11.7, 12.8], "optB88-vdW": [7.4, 9.7, 11.1], "HSE06-D3(BJ)": [7.6, 9.9, 11.3], "spread": [2.6, 2.0, 1.7]}}}, "fastest_reaction_by_r²SCAN+rVV10_at_400_C": {"equation": "O–H* + MoCl₅ → O–MoCl₄* + HCl", "doubts": ["Some of these results are doubtful; see the notes after them."], "sort": "exchange of its Cl with the face's O–H", "lengths_at_its_top_Å": {"O–H, parting": 1.83, "H–Cl, forming": 1.31, "Mo–O, forming": 1.96}, "reaction_energy_with_the_by_product_in_the_gas_eV": {"r²SCAN+rVV10": -0.2, "rev-vdW-DF2": -0.15, "optB88-vdW": -0.4, "HSE06-D3(BJ)": -0.35, "spread": "0.25 eV (125%)"}, "the_same_with_the_product_settled_to_a_lower_form_which_the_rates_do_not_use_eV": {"r²SCAN+rVV10": -0.67, "rev-vdW-DF2": -0.5, "optB88-vdW": -0.65, "HSE06-D3(BJ)": -0.72, "spread": "0.22 eV (33%)"}, "desorption_barrier_of_the_by_product_eV": {"r²SCAN+rVV10": 0.34, "rev-vdW-DF2": 0.31, "optB88-vdW": 0.4, "HSE06-D3(BJ)": 0.37, "spread": "0.09 eV (26%)"}, "vibrations": "calculated", "log10_prefactor_per_second_at_400_C": 13.3, "notes_on_the_results": {"doubts": ["Another proposed path, which might be lower, came to nothing in DFT."]}}, "other_reactions": [{"equation": "MoCl₅ → MoCl₄* + Cl*", "no_result": "DFT followed it, but its top, its product or its rate was unsound, so its values are left out. As calculated it wasn't clearly faster than those that are given, though it might be."}]}}, "inhibitor_on_the_clean_surfaces": {"Pt(111)": {"cell": "1.07 nm², 64 atoms before the gas, 3×3 k-points and 570 eV", "doubts": ["Some of these results are doubtful; see the notes after them."], "whole_molecule": {"held_by": "1 bond between its O and the face's Pt", "shortest_distances_Å": {"its O to the face's Pt": 2.14}, "its_most_stretched_bond": "O–H, by 3%", "bader_charge_of_the_bound_molecule_e": 0.08, "binding_energy_eV": {"r²SCAN+rVV10": -1.63, "rev-vdW-DF2": -1.27, "optB88-vdW": -1.41, "spread": "0.36 eV (22%)"}, "vibrations": "calculated", "desorption": {"log10_prefactor_per_second_at_400_C": 18.9, "log10_rate_constant_per_second": {"r²SCAN+rVV10": [3.6, 7.0, 9.1], "rev-vdW-DF2": [7.1, 9.7, 11.4], "optB88-vdW": [5.7, 8.7, 10.5], "spread": [3.5, 2.7, 2.3]}}}, "fastest_reaction_by_r²SCAN+rVV10_at_400_C": {"equation": "BuPO₃H₂ → O₂P(OH)Bu* + H*, by O–H scission", "doubts": ["Some of these results are doubtful; see the notes after them."], "sort": "scission of its O–H bond", "lengths_at_its_top_Å": {"O–H, parting": 1.47}, "bader_charge_of_the_gas's_atoms_at_its_end_e": -0.42, "reaction_energy_eV": {"r²SCAN+rVV10": -1.57, "rev-vdW-DF2": -1.06, "optB88-vdW": -1.2, "spread": "0.51 eV (32%)"}, "vibrations": "calculated", "log10_prefactor_per_second_at_400_C": 12.8, "notes_on_the_results": {"doubts": ["By r²SCAN+rVV10 at 400 °C its H could return within a second, so its rate holds only if that H is carried off."]}}, "other_reactions": [{"equation": "BuPO₃H₂ → C₄H₁₀O₃P* + H*, by C–H scission", "r²SCAN+rVV10": {"reaction_energy_eV": -1.65}}], "notes_on_the_results": {"doubts": ["The program warned of the electronic state or energy of the bound molecule (unconfirmed nonmagnetic state)."]}}, "SiO₂": {"whole_molecule": {"held_by": "2 hydrogen bonds between its O and the face's H and 2 hydrogen bonds between its H and the face's O", "shortest_distances_Å": {"its O to the face's H": 1.61, "its H to the face's O": 1.77}, "bader_charge_of_the_bound_molecule_e": 0.02, "binding_energy_eV": {"r²SCAN+rVV10": -1.62, "rev-vdW-DF2": -1.52, "optB88-vdW": -1.73, "HSE06-D3(BJ)": -1.7, "ωB97M-V": -1.57, "spread": "0.21 eV (13%)"}, "vibrations": "calculated", "desorption": {"log10_prefactor_per_second_at_400_C": 20.5, "log10_rate_constant_per_second": {"r²SCAN+rVV10": [5.8, 9.1, 11.2], "rev-vdW-DF2": [6.8, 9.9, 11.8], "optB88-vdW": [4.8, 8.3, 10.5], "HSE06-D3(BJ)": [5.0, 8.5, 10.7], "ωB97M-V": [6.3, 9.5, 11.5], "spread": [2.0, 1.6, 1.3]}}}, "fastest_reaction_by_r²SCAN+rVV10_at_400_C": {"equation": "OH* + BuPO₃H₂ → O₂P(OH)Bu* + H₂O", "sort": "condensation of its O–H with the face's O–H group", "lengths_at_its_top_Å": {"O–H, parting": 1.57, "Si–O, parting": 2.0, "H–O, forming": 1.0, "Si–O, forming": 1.71}, "reaction_energy_with_the_by_product_in_the_gas_eV": {"r²SCAN+rVV10": -0.85, "rev-vdW-DF2": -0.8, "optB88-vdW": -0.96, "HSE06-D3(BJ)": -0.97, "ωB97M-V": -0.88, "spread": "0.17 eV (20%)"}, "the_same_with_the_product_settled_to_a_lower_form_which_the_rates_do_not_use_eV": {"r²SCAN+rVV10": -1.06, "rev-vdW-DF2": -1.01, "optB88-vdW": -1.19, "HSE06-D3(BJ)": -1.18, "ωB97M-V": -1.04, "spread": "0.18 eV (17%)"}, "desorption_barrier_of_the_by_product_eV": {"r²SCAN+rVV10": 0.46, "rev-vdW-DF2": 0.36, "optB88-vdW": 0.41, "HSE06-D3(BJ)": 0.38, "ωB97M-V": 0.41, "spread": "0.10 eV (22%)"}, "vibrations": "calculated", "log10_prefactor_per_second_at_400_C": 12.1}, "other_reactions": [{"equation": "BuPO₃H₂ → O₂P(OH)Bu* + H*, by O–H scission, opening one of the face's Si–O bonds", "doubts": ["Some of these results are doubtful; see the notes after them."], "r²SCAN+rVV10": {"reaction_energy_eV": -1.45}, "notes_on_the_results": {"doubts": ["At 400 °C its product mostly falls back.", "Its top has no imaginary vibration among the atoms that were moved, so it's very flat, or needs more of the face to move.", "Its reaction energy is that of a lower form of the product, to which no way was calculated."]}}]}}, "inhibitor_layers": {"Pt(111)": {"form": "a layer of PC₄H₁₀O₃ from BuPO₃H₂, held by C–Pt bonds (BuPO₃H₂ → PC₄H₁₀O₃* + ½ H₂)", "molecules_in_the_cell": 8, "molecules_per_nm2": 4.8, "height_Å": 7.8, "bonds_to_the_face": {"C–Pt": {"for_each_molecule": 1.0, "mean_Å": 2.07}}, "share_of_the_face_hidden_from_above": 1.0, "widest_opening_from_above_Å": 0.2, "widest_opening_with_one_missing_Å": 1.4, "energy_of_adding_the_first_eV": {"r²SCAN+rVV10": -1.19, "rev-vdW-DF2": -0.79, "optB88-vdW": -0.89, "spread": "0.40 eV (34%)"}, "loss_by_heat": {"equation": "C₄H₁₀O₃P* → C₄H₉O₃P + H*", "doubts": ["An acid's layer on a metal may also decompose by P–O or C–H scission, which wasn't searched, and so may go far sooner than this."], "note": "In r²SCAN+rVV10 its top is crossed far faster than this, and the rate is set by the escape of what leaves.", "reaction_energy_with_the_by_product_adsorbed_eV": {"r²SCAN+rVV10": 0.5, "rev-vdW-DF2": 0.57, "optB88-vdW": 0.62, "spread": "0.12 eV (24%)"}, "reaction_energy_with_the_by_product_in_the_gas_eV": {"r²SCAN+rVV10": 3.19, "rev-vdW-DF2": 2.91, "optB88-vdW": 3.23, "spread": "0.32 eV (10%)"}, "vibrations": "calculated"}, "loss_by_H₂": {"equation": "C₄H₁₀O₃P* + H₂ → BuPO₃H₂ + H*", "doubts": ["Some of these results are doubtful; see the notes after them."], "vibrations": "calculated", "notes_on_the_results": {"doubts": ["Its saddle is very loose, or another motion's.", "This is of H₂'s binding. No bound state of the whole molecule was found."]}}}, "SiO₂": {"form": "a layer of PC₄H₁₀O₃ from BuPO₃H₂, held by O–Si bonds, in place of some of the face's OH (BuPO₃H₂ + OH* → PC₄H₁₀O₃* + H₂O)", "molecules_in_the_cell": 5, "molecules_per_nm2": 3.4, "height_Å": 6.0, "bonds_to_the_face": {"O–Si": {"for_each_molecule": 1.0, "mean_Å": 1.62}}, "hydrogen_bonds": {"the face's O–H to its O": {"for_each_molecule": 0.2, "mean_Å": 1.59}, "its O–H to the face's O": {"for_each_molecule": 0.2, "mean_Å": 1.89}}, "share_of_the_face_hidden_from_above": 0.88, "widest_opening_from_above_Å": 2.2, "widest_opening_with_one_missing_Å": 2.9, "face's_protons_left_in_the_cell": {"O–H": 1}, "energy_of_adding_the_first_eV": {"r²SCAN+rVV10": -1.03, "rev-vdW-DF2": -1.0, "optB88-vdW": -1.17, "HSE06-D3(BJ)": -1.16, "ωB97M-V": -1.01, "spread": "0.17 eV (17%)"}, "loss_by_heat": {"equation": "C₄H₁₀O₃P* + H* → BuPO₃H₂", "doubts": ["Some of these results are doubtful; see the notes after them."], "note": "In r²SCAN+rVV10 its top is crossed far faster than this, and the rate is set by the escape of what leaves.", "reaction_energy_with_the_by_product_in_the_gas_eV": {"r²SCAN+rVV10": 3.76, "rev-vdW-DF2": 3.46, "optB88-vdW": 3.73, "HSE06-D3(BJ)": 3.72, "ωB97M-V": 3.72, "spread": "0.30 eV (8%)"}, "vibrations": "calculated", "notes_on_the_results": {"doubts": ["The layer is crowded, in that its weakest molecule gains 0.4 eV less than a lone one in r²SCAN+rVV10. Any one molecule's loss can relieve that, so a fast loss may only thin the layer.", "At the end of the path of C₄H₁₀O₃P* + H* → BuPO₃H₂, what should leave has given a proton away, and is still bonded to the face's Si. So that state isn't the equation's products, and no energy is given for those on the surface."]}}, "loss_by_H₂": {"equation": "C₄H₁₀O₃P* + H₂ → BuPO₃H₂ + H*", "doubts": ["Some of these results are doubtful; see the notes after them."], "vibrations": "calculated", "notes_on_the_results": {"doubts": ["The layer is crowded, in that its weakest molecule gains 0.4 eV less than a lone one in r²SCAN+rVV10. Any one molecule's loss can relieve that, so a fast loss may only thin the layer."]}}}}, "precursor_on_a_full_layer": {"Pt(111)": {"note": "These take the layer as given, though r²SCAN+rVV10 doesn't show it to stay at 550 °C.", "cell": "1.67 nm², with 244 atoms in the slab and its layer, 2×2 k-points and a cutoff of 570 eV", "whole_molecule": {"held_by": "bonding of its Mo to an inhibitor's O and hydrogen bonding of its Cl to an inhibitor's H", "shortest_distances_Å": {"its Cl to an inhibitor's H": 2.06, "its Mo to an inhibitor's O": 2.08}, "height_of_its_Mo_above_the_undisturbed_layer's_highest_heavy_atom_Å": 1.8, "bader_charge_of_the_bound_molecule_e": -0.05, "binding_energy_eV": {"r²SCAN+rVV10": -1.04, "rev-vdW-DF2": -0.8, "optB88-vdW": -1.06, "spread": "0.26 eV (25%)"}, "vibrations": "estimated", "desorption": {"log10_prefactor_per_second_at_400_C": 18.2, "log10_rate_constant_per_second": {"r²SCAN+rVV10": [8.9, 11.0, 12.3], "rev-vdW-DF2": [11.2, 12.8, "at once"], "optB88-vdW": [8.7, 10.9, 12.2], "spread": [2.5, 1.9, null]}}}}, "SiO₂": {"doubts": ["Some of these results are doubtful; see the notes after them."], "not_searched": ["The clean face's reaction MoCl₅ → MoCl₄* + Cl* wasn't searched here."], "whole_molecule": {"held_by": "no bond or hydrogen bond, going by distances", "shortest_distances_Å": {"its Mo to an inhibitor's O": 3.42}, "height_of_its_Mo_above_the_undisturbed_layer's_highest_heavy_atom_Å": -1.8, "bader_charge_of_the_bound_molecule_e": 0.01, "binding_energy_eV": {"r²SCAN+rVV10": -0.8, "rev-vdW-DF2": -0.63, "optB88-vdW": -0.97, "HSE06-D3(BJ)": -0.9, "spread": "0.34 eV (42%)"}, "vibrations": "estimated", "desorption": {"log10_prefactor_per_second_at_400_C": 16.5, "log10_rate_constant_per_second": {"r²SCAN+rVV10": [11.3, 12.5, 13.2], "rev-vdW-DF2": [12.9, "at once", "at once"], "optB88-vdW": [9.7, 11.2, 12.2], "HSE06-D3(BJ)": [10.3, 11.7, 12.6], "spread": [3.2, null, null]}}}, "fastest_reaction_by_r²SCAN+rVV10_at_400_C": {"equation": "[C₄H₉O₃P]H* + MoCl₅ → [C₄H₉O₃P]MoCl₄* + HCl, where the inhibitor's group is in square brackets", "doubts": ["Some of these results are doubtful; see the notes after them."], "sort": "an attack at the inhibitor's own O–H", "lengths_at_its_top_Å": {"O–H, parting": 1.31, "H–Cl, forming": 1.49, "Mo–O, forming": 2.1}, "reaction_energy_with_the_by_product_in_the_gas_eV": {"r²SCAN+rVV10": 0.03, "rev-vdW-DF2": 0.1, "optB88-vdW": -0.19, "HSE06-D3(BJ)": -0.1, "spread": "0.29 eV"}, "desorption_barrier_of_the_by_product_eV": {"r²SCAN+rVV10": 0.67, "rev-vdW-DF2": 0.6, "optB88-vdW": 0.7, "HSE06-D3(BJ)": 0.67, "spread": "0.10 eV (15%)"}, "vibrations": "calculated and estimated", "log10_prefactor_per_second_at_400_C": 12.2, "notes_on_the_results": {"doubts": ["Its saddle wasn't followed down to the reactants and the products.", "Its product's acid group has another O that could also bond to the Mo. That chelate wasn't searched for, and may be lower."]}}, "notes_on_the_results": {"doubts": ["D3's coefficients for Mo switch near these structures, by a step of about 0.10 eV for each such atom, so HSE06-D3(BJ)'s values are less sure."]}}}, "precursor_on_a_layer_with_one_molecule_missing": {"Pt(111)": {"note": "These take the layer as given, though r²SCAN+rVV10 doesn't show it to stay at 550 °C.", "cell": "1.67 nm², with 226 atoms in the slab and its layer, 2×2 k-points and a cutoff of 570 eV", "not_searched": ["No further reaction was searched, since in the learned potential the precursor reacts freely with the face itself."], "whole_molecule": {"held_by": "bonding of its Mo to an inhibitor's O, bonding of its Cl to the face's Pt and hydrogen bonding of its Cl to an inhibitor's H", "shortest_distances_Å": {"its Cl to an inhibitor's H": 2.17, "its Cl to the face's Pt": 2.46, "its Mo to an inhibitor's O": 2.01}, "height_of_its_Mo_above_the_undisturbed_layer's_highest_heavy_atom_Å": -3.2, "bader_charge_of_the_bound_molecule_e": -0.67, "binding_energy_eV": {"r²SCAN+rVV10": -2.05, "rev-vdW-DF2": -1.32, "optB88-vdW": -1.69, "spread": "0.73 eV (36%)"}, "vibrations": "estimated", "desorption": {"log10_prefactor_per_second_at_400_C": 18.2, "log10_rate_constant_per_second": {"r²SCAN+rVV10": [-1.3, 3.1, 5.8], "rev-vdW-DF2": [5.8, 8.6, 10.3], "optB88-vdW": [2.2, 5.8, 8.0], "spread": [7.1, 5.5, 4.5]}}}, "fastest_reaction_by_r²SCAN+rVV10_at_400_C": {"equation": "MoCl₅ → MoCl₄* + Cl*", "doubts": ["Some of these results are doubtful; see the notes after them."], "sort": "scission of its Mo–Cl bond", "lengths_at_its_top_Å": {"Mo–Cl, parting": 2.68}, "reaction_energy_eV": {"r²SCAN+rVV10": -2.26, "rev-vdW-DF2": -1.48, "optB88-vdW": -1.77, "spread": "0.78 eV (35%)"}, "vibrations": "from the clean face and estimated", "log10_prefactor_per_second_at_400_C": 13.2, "notes_on_the_results": {"doubts": ["By r²SCAN+rVV10 at 400 °C its product mostly falls back, so its rate rests on the assumed further step, and would be higher if that is quicker, as when its parts move apart on the metal or one of them desorbs.", "The search met a form of the layer that lies 0.32 eV below the one that it was given, and its energies count from that.", "Other bonds changed too, or an inhibitor was pushed up, and the energies include that."]}}, "notes_on_the_results": {"doubts": ["The search met a form of the layer that lies 0.32 eV below the one that it was given, and its energies count from that."]}}, "SiO₂": {"not_searched": ["The clean face's reaction MoCl₅ → MoCl₄* + Cl* wasn't searched here."], "whole_molecule": {"held_by": "bonding of its Mo to an inhibitor's O and hydrogen bonding of its Cl to the face's H", "shortest_distances_Å": {"its Cl to the face's H": 2.18, "its Mo to an inhibitor's O": 2.05}, "height_of_its_Mo_above_the_undisturbed_layer's_highest_heavy_atom_Å": -3.0, "bader_charge_of_the_bound_molecule_e": -0.15, "binding_energy_eV": {"r²SCAN+rVV10": -1.66, "rev-vdW-DF2": -1.53, "optB88-vdW": -1.87, "HSE06-D3(BJ)": -1.83, "spread": "0.34 eV (20%)"}, "vibrations": "estimated", "desorption": {"log10_prefactor_per_second_at_400_C": 17.6, "log10_rate_constant_per_second": {"r²SCAN+rVV10": [2.2, 5.6, 7.8], "rev-vdW-DF2": [3.4, 6.6, 8.6], "optB88-vdW": [0.1, 4.0, 6.5], "HSE06-D3(BJ)": [0.5, 4.3, 6.7], "spread": [3.3, 2.6, 2.1]}}}, "fastest_reaction_by_r²SCAN+rVV10_at_400_C": {"equation": "[C₄H₉O₃P]H* + MoCl₅ → [C₄H₉O₃P]MoCl₄* + HCl, where the inhibitor's group is in square brackets", "doubts": ["Some of these results are doubtful; see the notes after them."], "sort": "an attack at the inhibitor's own O–H, with the precursor bonding to that group's free O", "reaction_energy_with_the_by_product_in_the_gas_eV": {"r²SCAN+rVV10": 0.0, "rev-vdW-DF2": 0.0, "optB88-vdW": -0.33, "HSE06-D3(BJ)": -0.2, "spread": "0.33 eV"}, "vibrations": "estimated", "notes_on_the_results": {"doubts": ["Its energy rises all the way to its products, with no transition state.", "Its product's acid group has another O that could also bond to the Mo. That chelate wasn't searched for, and may be lower.", "In the learned potential its products didn't keep the equation's bonds while they lay together on the surface, so only their energy apart is given."]}}}}, "comparison": {"about": "These are calculated steps on ideal slabs, and no forecast of whether or where a film grows, even where the methods agree. A rule that we built on such steps called 22 of 50 published cases of selective deposition rightly (44%), where always saying “no selectivity” gets 25. What follows comes from the same states as the rates above. The precursor's uptake is how often an empty site gains it for at least a second. Where the bound molecule stays that long, every collision is assumed to count, less any that a calculated saddle before that state turns back. Otherwise it's the collisions times the chance of its likeliest reaction that leaves its central atom there. It has a range where a product can fall back or carry that atom off, or where the whole molecule, if it ignored its neighbours, would fill most sites but leaves within a second, as the further step that uses that state up takes a second or no time. Where r²SCAN+rVV10 has a by-product leave within that second, its calculated exit is the further step, and gives no range. By our own criterion the inhibitor stays where a lone molecule takes the layer's form within 100 s at 100 Pa, and then can't return to the gas within a second. A form that loses an H to a metal, or an acidic one to a bare metallic nitride's N or a metal's adsorbed O (whose hop to the metal is assumed), stays instead unless it's over 0.2 eV uphill in free energy, with that H adsorbed or gone as H₂ at 0.1 Pa, and always where we lack the H's energy. The layer is then taken to be complete, unless heat removes one of its molecules, or takes one over the top of a scission on a metal (other than a β hydrogen's), within a second, which may only thin it, and the precursor then has no rate. Nor has it where a form that wouldn't last crosses such a top, or loses one of two fragments other than H, sooner than it returns to the gas. Otherwise, where no form stays the surface is taken to be clean, though a few molecules may still break there, and where only another form does, whose layer wasn't calculated, the precursor has no rate. A layer is full by our own cut-off on what a further molecule gains, and a missing molecule's site is as it was before the inhibitor came. Further bonds, cross-links and reactions of a molecule's leftover ligands are left out, and only a few sorts of loss were searched. A form that has given off a by-product is assumed not to return, though on a hydroxylated oxide it might, by taking a neighbouring OH's proton.", "the_inhibitor's_fate": {"Pt(111)": {"note": "These leave out a possible way of decomposing, which wasn't searched.", "r²SCAN+rVV10": ["stays", "stays", "thins or decomposes"], "rev-vdW-DF2": ["stays", "doesn't stay", "doesn't stay"], "optB88-vdW": ["stays", "has no known fate (its layer's energies and a lone molecule's disagree)", "doesn't stay"]}, "SiO₂": {"r²SCAN+rVV10": ["stays", "stays", "stays"], "rev-vdW-DF2": ["stays", "stays", "stays"], "optB88-vdW": ["stays", "stays", "stays"], "HSE06-D3(BJ)": ["stays", "stays", "stays"], "ωB97M-V": ["stays", "stays", "stays"]}}, "log10_of_the_precursor's_uptake_on_Pt(111)_over_that_on_SiO₂": {"without the inhibitor": {"r²SCAN+rVV10": [1.0, 1.8, 2.2], "rev-vdW-DF2": [2.0, 2.5, "0.3 to 2.8"], "optB88-vdW": [0.0, 0.2, "-2.0 to 1.0"], "spread": [2.0, 2.3, 4.2]}}, "at_400_C": {"without the inhibitor": "By r²SCAN+rVV10, on Pt(111) the precursor binds by 3.3 eV and stays, and is assumed to be taken up at every collision, which is an upper limit, as any barrier on its way in is left out. On SiO₂ the precursor is taken up by reacting (O–H* + MoCl₅ → O–MoCl₄* + HCl), at about 10^2 s⁻¹. On SiO₂ that reaction may have an easier way than the one that is given, so the rate may be too low. Its calculated uptake is at least tenfold faster on Pt(111) by r²SCAN+rVV10 and rev-vdW-DF2, but within tenfold on the two by optB88-vdW. It's over 1 s⁻¹ on both by all 3 methods."}}, "run_times": {"about": "Measured hours of all the calculations that this pair draws on, most of which other records share. A card is a GPU.", "programs": ["dft", "dft", "PET-MAD-S 1.6.0", "dft-python", "simple-dftd3 1.7"], "r²SCAN+rVV10": {"core_hours": 4182.45}, "rev-vdW-DF2": {"core_hours": 510.56}, "optB88-vdW": {"core_hours": 460.75}, "HSE06-D3(BJ)": {"core_hours": 3.9, "card_hours": 0.3}, "ωB97M-V": {"core_hours": 3.34, "card_hours": 0.28}, "searches, and other runs": {"core_hours": 1546.53, "card_hours": 0.27}}}